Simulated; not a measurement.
{"material": "A free film of rock salt (Fm-3m) MgO with (210) faces, 26 layers of cations thick, at its crystal's own lattice, bare", "series": ["A free film of rock salt (Fm-3m) MgO with (210) faces, at its crystal's own lattice, bare. What changes is the thickness."], "method": "Plane-wave PAW DFT in VASP 6.6.1, with static nuclei and a 600 eV cutoff, on a neutral periodic film of Mg26O26 with 14 Å of vacuum and a dipole correction. It was cut from the crystal's r²SCAN+rVV10 structure (indexed on a cell of 4.187, 4.187 and 4.187 Å at 90.0°, 90.0° and 90.0°), with a face of 4.187 × 5.128 Å at 65.9°. Energies are on a 2×4 k-mesh that is shifted off Γ. Levels are on a 4×4 one with Γ, which can miss a band's edge, and so are HSE06's energies, as differences from r²SCAN+rVV10's. One-shot HSE06 is HSE06's energy and levels on r²SCAN+rVV10's orbitals, without self-consistency. There is no vibrational energy, substrate or electrode. The learned potential PET-MAD, with an electrostatic term of ours, relaxed 155 arrangements of a face on 1 cut between the layers of cations, with the inside held, and then 10 whole films. With its steps, r²SCAN+rVV10 relaxed 1 structure. No larger cell was searched, and no other phase unless the film fell into it. Every atom was free, with no symmetry. The other functionals' values are single points on that structure and on its crystal's. By our own marks, a film keeps its phase if at most a twentieth of its middle layers' bonds break, as few are new, and as vectors they lie within 0.35 Å of the crystal's on average. A bond that moves by over 1.2 Å counts as broken.", "known_errors": ["r²SCAN+rVV10's bare surface energies, as means over Wulff shapes, against 17 measured on oxides, nearly all by calorimetry on powders: 28% off on average (our mark is 25%), and 7 are too large in size; the changes between them are 79% off (mark 50%), and 37 of 49 go the right way. This missed our marks. The measurements disagree too: monoclinic ZrO2 has 3.45 J/m² by its heat of solution (Radha et al., 2009), and 1.93 by that of adsorbing water (Drazin and Castro, 2015).", "r²SCAN+rVV10's shifts of the outer atoms, against 18 from diffraction on TiO2, Al2O3, MgO and ZnO: 64% off on average (our mark is 40%), and 12 are too large in size; 16 of 18 have the right sign. This missed our marks.", "The crystals' ionisation energies in HSE06, one-shot or self-consistent, against 9 from photoemission on oxides and GaN: 7% off on average (our mark is 10%), and 3 are too large in size; the changes between them are 71% off (mark 50%), and 24 of 27 go the right way. This missed our marks.", "A search with twice the effort, from another seed, found a lower form, by over 0.02 J/m², in 0 of 40 bare films that keep their phase. The largest gain was 0.00 J/m², or 0% of their mean surface energy.", "The records give the forms so found, but a film with no such start may have missed as much.", "In PBEsol, Quantum ESPRESSO's energies for each area differ from VASP's by 1.1% on average, in 82 of our bare films.", "On average over the 12 of our bare MgO films that had both, one-shot HSE06 differs from self-consistent HSE06 by 0.3% in the energy for each area, +0.18 eV (+3.1%) in the ionisation energy and +0.05 eV (+1.3%) in the gap."], "thickness_at_the_crystal's_density_nm": 2.43, "r²SCAN+rVV10_phase": "Of the 72 bonds that its middle has as cut, it has broken 0, and it has made 0 new. As vectors they lie 0.00 Å from the crystal's. The coordination there is 6.0. So it keeps its phase.", "energies": {"about": "The film's energy over that of its crystal, for the area of its two faces, so it's their mean.", "surface_energy_J_per_m2": {"r²SCAN+rVV10": 2.06, "r²SCAN": 1.865, "PBEsol": 1.747, "LDA": 1.938, "one-shot HSE06": 1.735, "spread_as_percent_of_the_main_value": 16}, "the_compound's_usual_phase": "rock salt (Fm-3m)", "the_film's_energy_over_that_phase's_crystal_meV_per_cation": {"r²SCAN+rVV10": 193.9, "r²SCAN": 175.5, "PBEsol": 164.3, "LDA": 182.4, "one-shot HSE06": 163.3}}, "r²SCAN+rVV10_stress": {"about": "The film's stress beyond its crystal's, as the mean of its two faces. It's positive where a face would shrink, and x is along the cell's first axis.", "surface_stress_N_per_m": {"xx": 4.89, "yy": -1.79, "xy": 0.0}}, "levels_eV": {"the_top's_vacuum_over_the_bottom's": {"r²SCAN+rVV10": 0.0, "r²SCAN": 0.0, "PBEsol": 0.0, "LDA": 0.0}, "about_the_edges": "Against the vacuum beside each face. The film's own edges are its last filled and first empty levels, wherever in the film they lie. The crystal's edges are those of the bulk, placed by the mean potential at the middle layers' cations, so they leave out surface states and confinement.", "the_film's_own_edges": {"r²SCAN+rVV10": {"top": {"ionisation_energy": 5.61, "electron_affinity": 1.73}, "bottom": {"ionisation_energy": 5.61, "electron_affinity": 1.73}, "gap": 3.88}, "one-shot HSE06": {"top": {"ionisation_energy": 6.41, "electron_affinity": 1.63}, "bottom": {"ionisation_energy": 6.41, "electron_affinity": 1.63}, "gap": 4.78}}, "the_crystal's_edges": {"r²SCAN+rVV10": {"top": {"ionisation_energy": 5.63, "electron_affinity": -0.12}, "bottom": {"ionisation_energy": 5.63, "electron_affinity": -0.12}, "gap": 5.75}, "one-shot HSE06": {"top": {"ionisation_energy": 6.41, "electron_affinity": -0.19}, "bottom": {"ionisation_energy": 6.41, "electron_affinity": -0.19}, "gap": 6.6}}}, "r²SCAN+rVV10_structure": {"about": "Coordinations are Hoppe's effective ones, with their weighted bond lengths. An anion's charge is Bader's, with its hydrogens'. A face's anions are those down to 1.2 Å under its outer layer of cations.", "space_group_within_0.05_A": "C2/m", "its_cut_leaves_two_like_faces": true, "the_crystal": {"coordination": 6.0, "bond_A": 2.093, "bader_charge_e": 1.67, "anions": ["1 O on 6 cations at 2.09 Å, -1.67 e"]}, "layers_of_cations_from_the_top": {"coordination": [3.9, 4.9, 5.8, 6.0, 6.0, 6.0, 6.0, 6.0, 6.0, 6.0, 6.0, 6.0, 6.0, 6.0, 6.0, 6.0, 6.0, 6.0, 6.0, 6.0, 6.0, 6.0, 6.0, 5.8, 4.9, 3.9], "bond_A": [2.033, 2.044, 2.093, 2.089, 2.102, 2.087, 2.096, 2.094, 2.093, 2.094, 2.094, 2.093, 2.094, 2.093, 2.093, 2.094, 2.094, 2.093, 2.094, 2.096, 2.087, 2.102, 2.089, 2.093, 2.044, 2.033], "bader_charge_e": [1.67, 1.66, 1.67, 1.67, 1.67, 1.67, 1.67, 1.67, 1.67, 1.67, 1.67, 1.67, 1.67, 1.67, 1.67, 1.67, 1.67, 1.67, 1.67, 1.67, 1.67, 1.67, 1.67, 1.67, 1.66, 1.67]}, "spacings_between_them_A": [0.956, 0.731, 1.083, 0.909, 0.929, 0.943, 0.937, 0.934, 0.938, 0.936, 0.936, 0.936, 0.936, 0.936, 0.936, 0.936, 0.938, 0.934, 0.936, 0.943, 0.929, 0.909, 1.083, 0.731, 0.956], "their_changes_from_the_crystal's_percent": [2.1, -21.9, 15.7, -2.9, -0.8, 0.7, 0.1, -0.3, 0.2, 0.0, 0.0, 0.0, 0.0, 0.0, 0.0, 0.0, 0.2, -0.2, 0.0, 0.7, -0.7, -2.9, 15.7, -21.9, 2.1], "each_face's_anions_and_any_foreign_ones_inside": {"top": ["1 O on 4 cations at 2.06 Å, -1.66 e", "1 O on 5 cations at 2.04 Å, -1.66 e"], "bottom": ["1 O on 4 cations at 2.06 Å, -1.66 e", "1 O on 5 cations at 2.04 Å, -1.66 e"]}, "cell_A": [[4.187, 0.0, 0.0], [2.093, 4.681, 0.0], [0.0, 0.0, 37.4]], "fractional_positions": {"O": "0.2822 0.4337 0.8134; 0.5973 0.8035 0.7860; 0.8993 0.1996 0.7653; 0.1998 0.5986 0.7370; 0.4980 0.0021 0.7128; 0.7996 0.3988 0.6879; 0.0991 0.7999 0.6627; 0.3990 0.2000 0.6376; 0.6991 0.5997 0.6127; 0.9991 0.9997 0.5876; 0.2991 0.3997 0.5626; 0.5991 0.7996 0.5376; 0.8991 0.1996 0.5125; 0.1991 0.5996 0.4875; 0.4991 0.9996 0.4624; 0.7992 0.3995 0.4374; 0.0992 0.7995 0.4124; 0.3991 0.1996 0.3873; 0.6993 0.5992 0.3624; 0.9993 0.9992 0.3373; 0.2988 0.4003 0.3121; 0.6005 0.7970 0.2872; 0.8987 0.2005 0.2630; 0.1992 0.5995 0.2347; 0.5012 0.9956 0.2140; 0.8164 0.3653 0.1866", "Mg": "0.7780 0.4421 0.8111; 0.1020 0.7941 0.7856; 0.3989 0.2003 0.7660; 0.6978 0.6026 0.7370; 0.9985 0.0011 0.7127; 0.2999 0.3983 0.6879; 0.5988 0.8005 0.6627; 0.8991 0.1997 0.6376; 0.1991 0.5998 0.6127; 0.4991 0.9997 0.5876; 0.7991 0.3997 0.5626; 0.0992 0.7996 0.5375; 0.3990 0.1997 0.5125; 0.6991 0.5996 0.4875; 0.9991 0.9996 0.4624; 0.2991 0.3995 0.4374; 0.5992 0.7995 0.4124; 0.8991 0.1995 0.3873; 0.1992 0.5995 0.3623; 0.4996 0.9986 0.3373; 0.7985 0.4009 0.3121; 0.1000 0.7981 0.2873; 0.4007 0.1966 0.2630; 0.6996 0.5988 0.2340; 0.9965 0.0050 0.2144; 0.3206 0.3570 0.1889"}}, "run_times": ["a crystal's r²SCAN+rVV10 relaxation in VASP, with steps from PET-MAD (2 atoms): 89 s on 8 vCPUs (AMD EPYC).", "a search of the faces with the learned potential PET-MAD, 2 runs (52 atoms): 83 to 97 s each on 16 vCPUs (AMD EPYC).", "a film's r²SCAN+rVV10 relaxation in VASP, with steps from PET-MAD (52 atoms): 457 s on 32 vCPUs (AMD EPYC).", "a film's single points in VASP, in r²SCAN+rVV10, r²SCAN, PBEsol and the LDA, with Bader's charges by critic2 (52 atoms): 412 s on 32 vCPUs (Intel Xeon).", "a film's one-shot HSE06 single point in VASP, after one in r²SCAN+rVV10 (52 atoms): 531 s on 32 vCPUs (AMD EPYC).", "a crystal's single points in VASP, in r²SCAN+rVV10, r²SCAN, PBEsol and the LDA, with Bader's charges by critic2, 2 runs (2 atoms): 107 to 153 s each on 8 vCPUs (AMD EPYC).", "a crystal's one-shot HSE06 single point in VASP, after one in r²SCAN+rVV10, 2 runs (2 atoms): 71 to 108 s each on 8 vCPUs (AMD EPYC)."]}